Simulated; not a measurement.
{"formula": "CaAs2O6", "space_group": "P-31m", "property": "dielectric response", "method": {"name": "r²SCAN perturbation theory, at 0 K", "program": "dft", "known_error": "In our tests against measurements, in r²SCAN, electronic permittivities of main-group and closed-shell compounds were typically 4% too high (65 crystals), and static ones under 20 were 4% off (85, mostly measured at room temperature)."}, "notes": ["The indices and the reflectance, at normal incidence, hold well below the gap and above the vibrations, and the polarisability is by Clausius and Mossotti's relation. A single permittivity is a mean over directions, and the single index and the reflectance follow from the mean electronic permittivity. The principal indices are listed lowest first, and the birefringence is their spread.", "Tensors have x along a and y in the plane of a and b, and a Born tensor is that of the atom at its site's listed position, with a row for each direction of the field.", "The listed frequencies are harmonic, at Γ and transverse, with each degenerate set given once. Stability away from Γ wasn't calculated.", "The remaining notes are on the crystal's structure and ground state.", "The gap in r²SCAN is typically 20 to 30% too narrow, by our tests."], "values": {"static_permittivity": 9.72, "electronic_permittivity": 3.35, "ionic_permittivity": 6.37, "refractive_index": 1.83, "principal_refractive_indices": [1.714, 1.885, 1.885], "birefringence": 0.171, "reflectance_below_the_gap": 0.086, "electronic_polarisability_Å3_per_formula_unit": 10.8, "static_permittivity_tensor": [[11.1, 0, 0], [0, 11.1, 0], [0, 0, 7.02]], "electronic_permittivity_tensor": [[3.55, 0, 0], [0, 3.55, 0], [0, 0, 2.94]], "born_charges_e": [{"site": "Ca", "mean": 2.64, "tensor": [[2.38, 0, 0], [0, 2.38, 0], [0, 0, 3.16]]}, {"site": "As", "mean": 4.21, "tensor": [[4.9, 0, 0], [0, 4.9, 0], [0, 0, 2.84]]}, {"site": "O", "mean": -1.84, "tensor": [[-1.64, 0, -0.34], [0, -2.43, 0], [-0.41, 0, -1.47]]}], "infrared_active_frequencies_cm-1": [193, 220, 354, 358, 531, 601, 664], "permittivity_that_each_adds": [1.38, 0.89, 0.12, 2.03, 1.61, 0.0, 0.35], "other_optical_frequencies_cm-1": [208, 277, 386, 413, 519, 639, 700, 746, 758], "highest_polar_longitudinal_frequency_cm-1": 786}, "measured": ["Measured: refractive index 1.629 (at 589 nm, least principal value).", "Measured: refractive index 1.635 (at 589 nm, greatest principal value)."], "structure": {"cell": {"a": 4.841, "c": 5.097}, "sites": [["Ca", "1a", 0, 0, 0], ["As", "2d", "1/3", "2/3", 0.5], ["O", "6k", 0.3769, 0, 0.2981]], "relaxed_in": "r²SCAN", "starting_structure": "a calculated one from the Materials Project"}, "ground_state": {"method": "r²SCAN", "program": "dft", "energy_above_hull_meV_per_atom": 0, "magnetic_order": "none"}, "notes_on_the_results": {"notes": ["Of the 6.37 that the ions add to the mean permittivity, 2.03 comes from the vibration at 358 cm⁻¹ (kinetic energy 76% O and 23% As), 1.61 from that at 531 cm⁻¹ (83% O and 16% As) and 1.38 from that at 193 cm⁻¹ (85% Ca). The polar vibrations' mean frequency, weighted by what each adds and taken over inverse squares, is 285 cm⁻¹.", "The lowest optical vibration's kinetic energy is 85% Ca, and the highest one's 98% O.", "The structure's symmetry forbids piezoelectricity."]}, "run_times": {"this_property": ["r²SCAN DFPT Γ-point phonons, permittivity and Born charges with their ground state (9 atoms, 5×5×5 k-mesh, 6×6×6 k-mesh for the field's response in a reduced basis): 84 s on 16 vCPUs (AMD EPYC)."]}}